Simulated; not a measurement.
{"formula": "Mg7Ag", "space_group": "I4/mmm", "property": "electric field gradients and quadrupole couplings", "method": {"name": "r²SCAN", "program": "dft", "known_error": "In our tests on 74 crystals, 83 quadrupole couplings of various elements lay typically 10% from the measured ones, and within 25% four times in five, though small ones can be far off."}, "notes": ["The gradients are for atoms at rest. Vzz is the tensor's principal value of largest size. A coupling is the size of eQVzz/h, for the isotope's tabulated quadrupole moment Q (Stone, IAEA, INDC(NDS)-0833, 2021). A site's number counts its element's sites in the structure's order."], "caution": "Some of these results are doubtful; see the notes after them.", "values": {"sites": {"Mg1": {"Vzz_1e21_V_per_m2": 0.08, "asymmetry": 0.0, "Vzz_axis": "along c", "isotope": "25Mg", "quadrupole_coupling_size_MHz": 0.362, "highest_NQR_line_MHz": 0.109}, "Mg2": {"Vzz_1e21_V_per_m2": 0.0}, "Mg3": {"Vzz_1e21_V_per_m2": 0.07, "asymmetry": 0.3, "Vzz_axis": "along c", "isotope": "25Mg", "quadrupole_coupling_size_MHz": 0.317, "highest_NQR_line_MHz": 0.093}, "Ag": {"Vzz_1e21_V_per_m2": 0.55, "asymmetry": 0.0}}}, "structure": {"cell": {"a": 4.42, "c": 17.427}, "sites": [["Mg", "2a", 0, 0, 0], ["Mg", "4e", 0, 0, 0.2484], ["Mg", "8g", 0, 0.5, 0.1181], ["Ag", "2b", 0, 0, 0.5]], "relaxed_in": "r²SCAN", "starting_structure": "a calculated one from the Alexandria database"}, "ground_state": {"method": "r²SCAN", "program": "dft", "energy_above_hull_meV_per_atom": 48, "magnetic_order": "none"}, "notes_on_the_results": {"notes": ["At Mg1, a coarser mesh of k-points changes the gradient by 15%.", "At Mg2, Vzz is under 0.005 in size, and is counted as zero.", "At Ag, a coarser mesh of k-points may change the gradient by up to a quarter, or by 0.04 × 10²¹ V/m² where it is small."]}, "run_times": {"this_property": ["r²SCAN single point with electric field gradients (8 atoms, 2,352 k-points): 9 s on 16 vCPUs (AMD EPYC).", "r²SCAN single point with electric field gradients (8 atoms, 1,125 k-points): 15 s on 4 vCPUs (AMD EPYC).", "Together these used 3.4 vCPU-minutes."]}}